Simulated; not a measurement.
{"formula": "CdGa4As4S", "space_group": "R3m", "property": "point defect", "of": {"defect": "C on As's site", "site": ["As", "3a", 0, 0, 0.2492]}, "method": {"name": "DD-RSH-CAM supercell at one k-point, with the atoms held where r²SCAN left them after a search in PBEsol, and corrected for its size", "program": "VASP 6.6.1, with our DFT code for the band gap and the permittivities, and pydefect 0.10.1 for the correction", "known_error": "Four deep acceptors' levels were 0.4 to 1.2 eV deeper than measured."}, "notes": ["Only the nearest neighbours are listed, so longer bonds may be left out.", "A shallow level's depth isn't the hybrid's own, since the model takes its mass and permittivity from the study in r²SCAN."], "caution": "Some of these results are doubtful; see the notes after them.", "values": {"host_band_gap_eV": 1.42, "stable_charges": [0, -1], "transition_levels": [{"charges": "0/-1", "above_valence_band_eV": 0.04, "below_conduction_band_eV": 1.39, "kind": "shallow acceptor"}]}, "structure": {"cell": {"a": 4.02, "c": 49.762}, "sites": [["Cd", "3a", 0, 0, 0], ["Ga", "3a", 0, 0, 0.1997], ["Ga", "3a", 0, 0, 0.4016], ["Ga", "3a", 0, 0, 0.5984], ["Ga", "3a", 0, 0, 0.8006], ["As", "3a", 0, 0, 0.0521], ["As", "3a", 0, 0, 0.2492], ["As", "3a", 0, 0, 0.4512], ["As", "3a", 0, 0, 0.8502], ["S", "3a", 0, 0, 0.6447]], "relaxed_in": "r²SCAN", "starting_structure": "a calculated one from the Materials Project"}, "ground_state": {"method": "r²SCAN", "program": "our DFT code", "energy_above_hull_meV_per_atom": 7, "magnetic_order": "none"}, "notes_on_the_results": {"notes": ["Charges from +1 to −1 were calculated, in a supercell of 70 atoms whose images lie 10.6 Å apart. There, at one mean-value k-point, away from Γ, VASP relaxed eight defect structures with PBEsol, and then, with r²SCAN, the best at each charge that the defect held. A relaxation stops, often at its first step in the second functional, once it is predicted to gain under 4 meV more in the first or 8 meV in the second, and that gain is counted. One that runs out of steps may have up to 50 meV left. The size correction (after Kumagai and Oba) uses a static permittivity of 12.7 to 13.0 by axis. Of three sites it is on the one that is lowest at a charge of −1, by 0.21 and 0.67 eV in PBEsol. Its other charges were started only there, and on another site its levels may differ. Of the four sites that As has, only three were calculated.", "VASP then ran DD-RSH-CAM on two of the defect's structures and on the perfect cell, with the atoms held. Those are the states that were stable in r²SCAN or might become so, and the hybrid hasn't tested any other charge. The valence-band top is the perfect cell's highest level, moved by r²SCAN's step from its k-point to the true top, and the gap of 1.4 eV is DD-RSH-CAM's by our DFT code. DD-RSH-CAM's share of exact exchange falls from 100% at short range to 10% at long range, which is the inverse of the crystal's electronic permittivity, and is half way between at 0.4 Å.", "As the Fermi level rises through the gap, the defect's charge goes from 0 to −1. (0/−1) is shallow: no deeper state of its hole was found, and a hydrogen-like model with a calculated band mass of 0.44 free-electron masses binds it by roughly 0.036 eV. No positive state was found to be stable in the gap.", "Counting from the valence-band top, the study from r²SCAN's energies, in HSE06's gap of 1.2 eV, has (0/−1) shallow, about 0.036 eV from the valence-band top by a hydrogen-like model.", "At a charge of −1, it has 4 Ga at 2.05 Å, where As had 4 Ga at 2.46 Å.", "In DD-RSH-CAM some of the charge is in a band at a charge of 0, so that state is left out.", "These further numbers aren't settled. A state at a charge of 0 isn't counted, since some of the charge is in a band. If it is counted, then by DD-RSH-CAM's own states, at 0 and −1, (0/−1) lies 0.10 eV above the valence-band top. The energy of so spread a hole depends on the cell. At its one k-point, the perfect crystal's highest filled level lies 0.21 eV below the valence-band top, and the hole gains up to 0.15 eV by exchange with itself.", "The remaining notes are on the crystal's structure and ground state.", "At its size, the gap in r²SCAN is typically 20 to 40% too narrow, by our tests, and can be under half the real one."]}, "run_times": {"this_property": ["Our DFT code, r²SCAN DFPT permittivity and Born charges with their ground state (10 atoms, 121 k-points, 484-point k-mesh for the density and further k-points of its own for the field's response): 2.8 min on 16 vCPUs (AMD EPYC).", "Our DFT code, RPA@r²SCAN dielectric matrix at one q-point with its ground state (10 atoms, 4 k-points, 968 empty bands, 150 eV screening cutoff): 18 s on 16 vCPUs (AMD EPYC).", "Our DFT code, DD-RSH-CAM single point (10 atoms, 100 k-points): 74 min on 16 vCPUs (AMD EPYC).", "Our DFT code, r²SCAN single point (10 atoms, 49 k-points): 11 s on 4 vCPUs (AMD EPYC).", "Our DFT code, HSE06 single point (10 atoms, 100 k-points): 47 min on 16 vCPUs (AMD EPYC).", "Our DFT code, r²SCAN single point with band energies (10 atoms, 100 k-points, bands at 4 k-points): 13 s on 4 vCPUs (AMD EPYC).", "Our DFT code, r²SCAN DFPT Γ-point phonons, permittivity and Born charges with their ground state (10 atoms, 121 k-points, 484-point k-mesh for the density and further k-points of its own for the field's response): 3.7 min on 16 vCPUs (AMD EPYC).", "pydefect, finite-size charge corrections, 8 runs: 2 s each on 4 vCPUs, summing to 16 s.", "Its runs, timed or not, include those on the perfect crystal, and the semilocal search for the defect's structures."]}}